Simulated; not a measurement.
{"formula": "Pb2VO2(SeO3)2Cl", "space_group": "P2_1", "property": "the gap and the moments in a hybrid functional", "method": {"name": "a hybrid functional, starting from the crystal as relaxed in r²SCAN", "program": "dft", "settings": {"hybrid": "B3LYP"}, "run_in": "B3LYP", "as_run": ["The DFT code calculated the crystal as relaxed in r²SCAN, with no atom moved, in B3LYP, which has 20% exact exchange at every range, with parameters fitted to molecules."], "in_general": "Bands and any moments are made self-consistent in the hybrid from the ground state's magnetic order, with atoms held and without spin–orbit coupling. The less a crystal screens, the more exact exchange it needs. In our tests against 125 nonmagnetic solids' measured gaps, HSE06 was mostly nearer where PBE0 gave under 5 eV, which averaged 0.5 too wide. PBE0 was nearer above. Beyond 6.5 eV both fell short. The DFT code gives the levels and the moments, and our own scripts find the band edges among them.", "caveats": ["Spin–orbit coupling, which is left out, may narrow this gap. In our tests on 186 insulators with lead, pooled over methods from PBE and r²SCAN to hybrids and G₀W₀, it took 0.3 eV off the gap in the median, and up to 1.4."]}, "notes": ["The DFT code calculated the crystal as relaxed in r²SCAN, with no atom moved, in B3LYP, which has 20% exact exchange at every range, with parameters fitted to molecules."], "values": {"band_gap_by_B3LYP_in_eV": 2.82}, "structure": {"cell": {"a": 8.404, "b": 5.297, "c": 10.774, "beta": 112.11}, "sites": [["Pb", "2a", 0.1771, 0, 0.1862], ["Pb", "2a", 0.2982, 0.4585, 0.5028], ["V", "2a", 0.3517, 0.4724, 0.94], ["Se", "2a", 0.1265, 0.963, 0.8052], ["Se", "2a", 0.4897, 0.4534, 0.2737], ["Cl", "2a", 0.1212, 0.9408, 0.4424], ["O", "2a", 0.0864, 0.4136, 0.2555], ["O", "2a", 0.1352, 0.2333, 0.8939], ["O", "2a", 0.1843, 0.7366, 0.934], ["O", "2a", 0.3268, 0.3848, 0.127], ["O", "2a", 0.3341, 0.5108, 0.7862], ["O", "2a", 0.4188, 0.709, 0.334], ["O", "2a", 0.4409, 0.2278, 0.3698], ["O", "2a", 0.4734, 0.1547, 0.969]], "relaxed_in": "r²SCAN", "starting_structure": "a measured one from the Crystallography Open Database"}, "notes_on_the_results": {"notes": ["Band gap (B3LYP): 2.82 eV, indirect, from a point near k = (0, 0.36, 0.5) to Γ. The least direct gap is 2.95 eV, at the zone-boundary point k = (0, 0, 0.5). Spin–orbit coupling, which is left out, may narrow this gap. In our tests on 186 insulators with lead, pooled over methods from PBE and r²SCAN to hybrids and G₀W₀, it took 0.3 eV off the gap in the median, and up to 1.4. r²SCAN's own gap is 1.60 eV, and its least direct gap is 1.69 eV. Here k is in the reciprocal axes of the conventional cell."]}, "run_times": {"this_calculation": ["B3LYP single point with band energies (28 atoms, 30 k-points, bands at 7 k-points): 74 s on 16 vCPUs (AMD EPYC)."]}}